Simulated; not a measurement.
{"formula": "CsMnBr3", "space_group": "P6_3/mmc", "property": "relaxed structure and ground state", "method": {"name": "revPBE", "program": "dft", "in_general": "The crystal is relaxed with density functional theory in a plane-wave PAW code, using revPBE, a GGA functional, with spin. DFT starts from a learned potential's guess (PET-MAD or PET-OMat) where that lies near the starting structure, and from the starting structure too where the guess goes far. A few collinear magnetic orders are tried wherever a moment survives, and the relaxation keeps the starting symmetry unless such an order lowers it. All this is at 0 K, for perfectly ordered crystals, without zero-point energy, spin–orbit coupling, a Hubbard U or long-range dispersion forces."}, "caution": "Some of these results are doubtful; see the notes after them.", "values": {"volume_Å3_per_atom": 38.42, "density_g_per_cm3": 3.7, "formation_energy_eV_per_atom": -1.273, "band_gap_eV": 2.44, "least_direct_gap_eV": 2.46, "magnetic_order": "antiferromagnetic", "net_spin_moment_μB_per_formula_unit": 0.0, "largest_atomic_spin_moment_μB": 4.44}, "structure": {"cell": {"a": 8.147, "c": 6.683}, "sites": [["Cs", "2c", "1/3", "2/3", 0.25], ["Mn", "2a", 0, 0, 0], ["Br", "6h", 0.8472, 0.6944, 0.25]], "relaxed_in": "revPBE", "starting_structure": "a measured one from the Crystallography Open Database", "before_relaxation": {"space_group": "P6_3/mmc", "cell": {"a": 7.618, "c": 6.519}, "sites": [["Cs", "2c", "1/3", "2/3", 0.25], ["Mn", "2a", 0, 0, 0], ["Br", "6h", 0.847, 0.694, 0.25]]}}, "measured": ["Measured at an unlisted temperature: a = 7.618 Å and c = 6.519 Å (Seifert and Dau, Zeitschrift für anorganische und allgemeine Chemie 391, 302, 1972; COD 1532232). The relaxed volume is 17.2% larger. In the measured cell, the relaxed fractional coordinates put every atom within 0.01 Å of its measured place."], "notes_on_the_results": {"notes": ["Relaxed CsMnBr₃: space group P6_3/mmc, 10 atoms in the primitive cell, 38.42 Å³ per atom, 3.70 g/cm³", "Neighbours: Cs has 12 Br (6 at 4.08 and 6 at 4.20 Å) [CsBr₁₂ anticuboctahedron]. Mn has 6 Br at 2.73 Å [MnBr₆ octahedron, angles 86 to 94°]. Br has 2 Mn at 2.73 Å (76° apart) and 4 Cs (2 at 4.08 and 2 at 4.20 Å). The shortest Mn–Mn distance is 3.34 Å.", "Formation energy: −1.273 eV per atom, from bcc Cs (space group Im-3m), α-Mn (space group I-43m, taken as ferrimagnetic, unlike the real metal) and solid Br₂ (space group Cmce).", "Magnetism: antiferromagnetic, with no net moment. Spins are opposed in all of the Mn–Mn pairs at 3.34 Å. The spins form alternating (001) layers, 3.3 Å apart. The moments within atomic spheres, whose radii are about 0.4 of each atom's shortest bond and so grow with it, are Mn ±4.44 μB.", "This is the lowest state found from six collinear starts. On the structure relaxed from parallel spins, rougher runs with fewer k-points give the states these energies in meV per Mn, by the share of Mn–Mn pairs that are opposed: all at 3.38 Å and 2/3 at 8.14 Å, −33; this order (all at 3.38 Å and none at 8.14 Å), −33; half at 3.38 Å and 2/3 at 8.14 Å, −18.1; half at 3.38 Å and none at 8.14 Å, −17.5; parallel, 0. With each relaxed and with the full k-points, this state lies 35 meV per Mn below parallel spins. The order that is lowest in the list has no final run to set against this one, so the pattern of the opposed spins is in doubt. The list leaves out further states, from −1.0 up.", "Band gap (revPBE): 2.44 eV, indirect, from a point near k = (0.13, 0, 0.17) to A. The least direct gap is 2.46 eV, at A. Here k is in the reciprocal axes of the conventional cell."], "on_the_method": {"caveats": ["The order that is lowest in the list has no final run to set against this one, so the pattern of the opposed spins is in doubt."]}}, "run_times": {"this_calculation": ["revPBE single point, 10 runs (spin-polarised): from 4 s (10 atoms, 3×3×3 k-mesh, light settings) to 21 s (20 atoms, 32 k-points, light settings) on 4 vCPUs, summing to 1.7 min.", "revPBE relaxation, 3 runs (10 atoms, 36 k-points, spin-polarised): from 27 s to 2.0 min (both of those: 6 steps) on 4 vCPUs, summing to 3.5 min.", "revPBE relaxation, 2 runs (10 atoms, 150 k-points, spin-polarised, 2 steps): 15 to 38 s each on 16 vCPUs (Intel Xeon).", "revPBE single point with band energies (10 atoms, 150 k-points, bands at 52 k-points, spin-polarised): 10 s on 16 vCPUs (AMD EPYC).", "revPBE single point with band energies (10 atoms, 150 k-points, bands at 20 k-points, spin-polarised): 15 s on 4 vCPUs (AMD EPYC).", "Together these used 39 vCPU-minutes."]}}